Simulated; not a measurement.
{"formula": "NdBi2O4Br", "space_group": "P4/mmm", "property": "infrared spectrum", "method": {"name": "r²SCAN, from the harmonic vibrations at Γ and the Born charges", "program": "our DFT code", "known_error": "In our tests of r²SCAN on 200 measured infrared and Raman lines of 41 crystals, half of the frequencies were within 1.6% and nine in ten within 7%, soft ones worst, but no intensity was compared with a measurement; none of those tests used our PAW files with 4f in the core."}, "notes": ["By symmetry, the optical modes are 2A1g + B1g + 3Eg, seen in Raman spectra alone; 3A2u + 4Eu, seen in infrared spectra alone; and B2u, seen in neither.", "Only a few kinds of bond are examined in naming a mode's motion, so it may also stretch others.", "The lines are at their harmonic, transverse frequencies. Stability away from Γ wasn't calculated. Intensities are areas, averaged over directions and for a mole of the formula as it's written. A relative one has the largest as 100, and is null where symmetry forbids the line. Brackets give the direction of the field that is absorbed. Only the main shares of the kinetic energy are given.", "The values leave out spin–orbit coupling.", "The remaining notes are on the crystal's structure and ground state.", "Nd is calculated as trivalent, with its 4f electrons held in the core, so their moment and levels are left out. Its PAW file is pslibrary's, regenerated with an added f projector that was set by agreement with VASP.", "The gap in r²SCAN is typically 20 to 30% too narrow, by our tests.", "With spin–orbit coupling a gap in r²SCAN is usually too narrow, so it needn't be nearer the real one than the gap without.", "The ground state's values with spin–orbit coupling are our DFT code's without it, plus the changes that VASP finds in r²SCAN, since our DFT code can't add it with our PAW files that hold 4f electrons in the core."], "caution": "The crystal's structure or ground state is in some doubt; see the notes after the results.", "structure": {"cell": {"a": 3.945, "c": 9.344}, "sites": [["Nd", "1a", 0, 0, 0], ["Bi", "2h", 0.5, 0.5, 0.272], ["O", "4i", 0, 0.5, 0.1571], ["Br", "1b", 0, 0, 0.5]], "relaxed_in": "r²SCAN", "starting_structure": "a measured one from the Crystallography Open Database"}, "values": {"infrared_active_lines": 7, "strongest_line_cm-1": 264, "its_intensity_km_per_mol": 5020, "total_intensity_km_per_mol": 7355, "highest_polar_longitudinal_frequency_cm-1": 522, "lines": [{"frequency_cm-1": 56, "symmetry": "Eg", "relative_intensity": null, "raman_active": true, "kinetic_energy": "Bi 97%"}, {"frequency_cm-1": 61, "symmetry": "Eu (⊥ c)", "relative_intensity": 7, "raman_active": false, "kinetic_energy": "Br 86%"}, {"frequency_cm-1": 79, "symmetry": "A2u (∥ c)", "relative_intensity": 3, "raman_active": false, "kinetic_energy": "Br 86%"}, {"frequency_cm-1": 108, "symmetry": "Eu (⊥ c)", "relative_intensity": 2, "raman_active": false, "kinetic_energy": "Nd 69%, Bi 25%"}, {"frequency_cm-1": 118, "symmetry": "A1g", "relative_intensity": null, "raman_active": true, "kinetic_energy": "Bi 96%"}, {"frequency_cm-1": 200, "symmetry": "A2u (∥ c)", "relative_intensity": 0, "raman_active": false, "kinetic_energy": "Nd 67%, Bi 31%"}, {"frequency_cm-1": 264, "symmetry": "Eu (⊥ c)", "relative_intensity": 100, "raman_active": false, "kinetic_energy": "O 87%", "motion": "stretches Bi–O"}, {"frequency_cm-1": 269, "symmetry": "Eg", "relative_intensity": null, "raman_active": true, "kinetic_energy": "O 97%", "motion": "stretches Bi–O"}, {"frequency_cm-1": 309, "symmetry": "B2u", "relative_intensity": null, "raman_active": false, "kinetic_energy": "O 100%"}, {"frequency_cm-1": 407, "symmetry": "B1g", "relative_intensity": null, "raman_active": true, "kinetic_energy": "O 100%"}, {"frequency_cm-1": 412, "symmetry": "A2u (∥ c)", "relative_intensity": 28, "raman_active": false, "kinetic_energy": "O 90%"}, {"frequency_cm-1": 434, "symmetry": "Eu (⊥ c)", "relative_intensity": 7, "raman_active": false, "kinetic_energy": "O 99%", "motion": "stretches Bi–O"}, {"frequency_cm-1": 448, "symmetry": "Eg", "relative_intensity": null, "raman_active": true, "kinetic_energy": "O 100%", "motion": "stretches Bi–O"}, {"frequency_cm-1": 524, "symmetry": "A1g", "relative_intensity": null, "raman_active": true, "kinetic_energy": "O 96%"}]}, "ground_state": {"method": "r²SCAN", "program": "our DFT code", "energy_above_hull_meV_per_atom": 0, "magnetic_order_without_4f_moments": "none"}, "notes_on_the_results": {"notes": ["The Born charges, as means over directions and each element's atoms, are 4.30 for Nd, 4.40 for Bi, −2.81 for O and −1.86 for Br. A line's dipole needn't follow from the mean Born charges, since their principal values run from 2.73 to 5.23 for Bi and from −3.97 to −2.21 for O.", "The remaining notes are on the crystal's structure and ground state.", "The ground state's band edges weren't searched for again with spin–orbit coupling, so its gap with that may be too wide."]}, "run_times": {"this_property": ["Our DFT code, r²SCAN DFPT Γ-point phonons, permittivity and Born charges with their ground state (8 atoms, 100 k-points, 400-point k-mesh for the field's response in a reduced basis, 1,176-point k-mesh for the sum of the electric susceptibility): 61 s on 16 vCPUs (AMD EPYC)."]}}